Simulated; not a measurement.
{"what": "The least recoil energy that knocks Si(NH₃) off a surface, as in sputtering and in the ion step of plasma atomic layer etching", "surface": "β-Si₃N₄(0001) with 6.0 NH₂ and 6.0 NH per nm², then modified (added HCl: 1 in the cell, or 0.7 per nm²)", "kick": "It's given to the group Si(NH₃), led by its Si, along the outward normal. All its atoms get the same velocity, whereas a real collision usually hits one. Of a recoil of the Si alone, only 62% would be the motion of the group as a whole, so its threshold could be quite different.", "series": "Other records change the material, its ending, the modifier, its coverage, the kicked atoms or the angle.", "method": "Born–Oppenheimer molecular dynamics in plane-wave PAW DFT, with r²SCAN in VASP, a cutoff of 400 eV and no dipole correction. It has Γ alone, Gaussian smearing of 0.08 eV, whose free energy it follows, and the PAW files Cl, H, N and Si.", "search": "The kicked atoms are given one common velocity, and the rest start still, at 0 K. Velocity Verlet moves them on VASP's forces, with no thermostat and a time step that keeps each move under about 0.1 Å. As bonds stretch, the electrons are solved again from spin-polarised starts, and a lower state is taken. A trial near the threshold then goes back to about where that state became the lower. The energy that it still gains is added to the outward motion of the kicked atoms and their ligands. A trial ends once the leading atom has turned back, or has come clear, with whatever it carries, by 2.5 Å more than the covalent radii's sum and at least 4 Å, or by 0.8 Å less once it's over the whole slab and pulled by under 0.2 eV/Å. One that does neither in 1.6 ps or 700 steps, or that nears the slab's next image, counts as not leaving. One that is clear counts as leaving if it has energy to spare. That is its kinetic energy along the normal, less the binding that remains and the numerical drift of the total energy, of which a hot molecule, or one with atoms that weren't kicked, is charged only its rise's share. The binding comes from the slab and the fragment calculated apart, each neutral and as it stands. Kicks are tried until one that takes it off and one that doesn't lie within 6%. That assumes that a stronger kick never does less, which can fail where the atom runs into others or can take them with it. Where that seemed likely, a weaker kick was tried too.", "limits": "This is one site and one direction, and counts only the first flight. What leaves is taken to be neutral, and the electrons stay in their lowest state that was found. Their total spin is free to change, which a real flight may be too quick for, and would then cost more. There are no vibrations, which would spread the threshold, and no spin–orbit coupling, which would lower it for a heavy open-shell atom. It isn't the ion energy at which sputtering begins, since an ion passes on only part of its energy, and that has to be turned outwards.", "check_against_measurements": "Three thresholds in r²SCAN were checked against electron-beam damage. A threshold's largest part is the energy to free an atom, which was checked by 24 elements' cohesive energies, without zero-point or spin–orbit terms. In r²SCAN those are a mean of 0.36 eV (6%) off, and the differences between elements 0.51 eV (25%), of which 94% have the right sign. The three thresholds meet the marks that were set beforehand, and those differences miss theirs, of 20%. Neither check has a surface of this sort, so it's unchecked.", "slab": "ClH₄₆N₆₉Si₄₅, over 150 Å². The slab was cut from the bulk crystal, with five atomic planes. Its lowest layers are held at the bulk's places, and their cut bonds are capped with H. Its top was annealed with the learned potential PET-MAD-S 1.6, and r²SCAN+rVV10 then chose among several forms. Of the surface before its modification: The crystal's own narrow channels run straight through the slab, to its held back. The modified layer is the lowest, in r²SCAN+rVV10 in our DFT code, of those that learned potentials proposed after 4,000 trial structures. A plasma leaves a layer that is less ordered, and often thicker. Its lattice is r²SCAN+rVV10's, from our DFT code. Its free atoms were relaxed in r²SCAN in VASP, to a largest force of 0.04 eV/Å.", "threshold_in_r²SCAN": {"eV": 32.3, "between_eV": [31.45, 33.18], "found": "as the middle of those two kicks, to within 2.7%", "the_Si_leaves_just_above_it_as": "Si"}, "doubts": ["Some of these results are doubtful; see the notes after them."], "the_kicked_atoms": {"about": "In r²SCAN, before the kick. Bonds are judged by distance, up to 1.25 times the covalent radii's sum, but none is counted between a compound's cations, and only one for an H on a non-metal. Bader's charges scatter by about 0.1 e between like atoms.", "kicked_mass_Da": 45.1, "depth_of_the_Si_under_the_highest_atom_Å": 2.7, "bonds_to_the_rest_Å": {"Si–N": [1.7, 1.7, 1.71]}, "bonds_within_the_group_Å": {"Si–N": [1.84], "N–H": [1.02, 1.03, 1.07]}, "Bader_charges_e": {"the_kicked_Si": 3.07, "the_whole_group": 3.04, "mean_of_the_atoms_that_hold_it": {"N": -2.21}}, "the_slab's_gap_on_these_k_points_eV": 4.24}, "frozen_removal_energy": {"about": "The energy to take the kicked atoms far away with every atom frozen, theirs and the slab's, as single points on the r²SCAN structure. The slab and the free atoms are each neutral, and each the lowest that a few starting spins led to. The other methods start from r²SCAN's electronic states, and only rVV10 has long-range dispersion. Nothing relaxes, so it's more than a desorption energy.", "eV": {"r²SCAN": 15.79, "r²SCAN+rVV10": 16.14, "PBEsol": 16.0, "RPBE": 14.06, "HSE06": 16.48}, "the_methods": "agree that it costs energy", "spread_eV": 2.41, "spread_%_of_r²SCAN's": 15.3, "moments_in_r²SCAN_μB": {"free Si(NH₃)": 2, "the slab that is left": 3.91}}, "trials_in_r²SCAN": [{"kick_eV": 22.41, "outcome": "the Si turned back", "kicked_atoms_that_tore_off_the_Si": ["NH₃"], "others_that_flew_clear_and_were_taken_out": ["NH₃, with 5.83 eV along the normal"], "after_fs": 56, "steps_calculated": 69, "highest_rise_of_the_group's_centre_Å": 3.02, "gained_by_changes_of_spin_state_eV": 0.01, "drift_of_the_total_energy_%_of_the_kick": 1.3}, {"kick_eV": 28.01, "outcome": "the Si turned back", "kicked_atoms_that_tore_off_the_Si": ["NH₃"], "others_that_flew_clear_and_were_taken_out": ["NH₃, with 8.1 eV along the normal"], "after_fs": 65, "steps_calculated": 83, "highest_rise_of_the_group's_centre_Å": 3.65, "gained_by_changes_of_spin_state_eV": 0.01, "drift_of_the_total_energy_%_of_the_kick": 1.0}, {"kick_eV": 31.45, "outcome": "the Si turned back", "kicked_atoms_that_tore_off_the_Si": ["NH₃"], "others_that_flew_clear_and_were_taken_out": ["NH₃, with 9.35 eV along the normal"], "after_fs": 268, "steps_calculated": 294, "highest_rise_of_the_group's_centre_Å": 5.03, "gained_by_changes_of_spin_state_eV": 0.05, "drift_of_the_total_energy_%_of_the_kick": 1.5}, {"kick_eV": 33.18, "outcome": "Si leaves", "kicked_atoms_that_tore_off_the_Si": ["NH₃"], "others_that_flew_clear_and_were_taken_out": ["NH₃, with 9.88 eV along the normal"], "after_fs": 100, "steps_calculated": 118, "highest_rise_of_the_group's_centre_Å": 5.63, "kinetic_energy_along_the_normal_eV": 1.84, "binding_that_remains_eV": 0.28, "spare_eV": 1.34, "gained_by_changes_of_spin_state_eV": 0.05, "drift_of_the_total_energy_%_of_the_kick": 0.7}, {"kick_eV": 35.01, "outcome": "Si leaves", "kicked_atoms_that_tore_off_the_Si": ["NH₃"], "others_that_flew_clear_and_were_taken_out": ["NH₃, with 10.3 eV along the normal"], "after_fs": 82, "steps_calculated": 113, "highest_rise_of_the_group's_centre_Å": 5.63, "kinetic_energy_along_the_normal_eV": 3.87, "binding_that_remains_eV": 0.29, "spare_eV": 3.32, "gained_by_changes_of_spin_state_eV": 0.02, "drift_of_the_total_energy_%_of_the_kick": 0.8}], "the_slowest_flight_that_left": {"about": "In r²SCAN, after the kick of 33.18 eV. The rise, the kinetic energy and the pull are along the normal, for the centre of mass of the kicked atoms with any ligands that hung on them, less any that have broken away. Their moment is that within the PAW spheres, which hold only part of it. Rows are left out where a bonded atom had swung too far from the leading one to be counted.", "columns": ["fs", "rise_Å", "kinetic_energy_eV", "the_cell's_potential_energy_eV", "pull_back_eV_per_Å", "moment_μB"], "rows": [[4.5, 0.53, 30.62, 2.52, 7.99, 0.0], [9.0, 1.02, 26.04, 6.56, 9.97, 0.0], [14.26, 1.55, 21.31, 10.38, 7.17, 0.33], [19.35, 2.02, 18.41, 12.61, 4.59, 0.12], [25.39, 2.54, 16.39, 13.7, 3.78, 0.01], [31.32, 3.02, 14.55, 14.24, 3.84, 0.03], [38.03, 3.53, 12.68, 15.71, 3.12, 0.18], [69.95, 4.5, 2.19, 17.71, 0.49, 0.5], [84.3, 5.05, 1.98, 17.89, 0.3, 0.52], [97.09, 5.51, 1.86, 17.29, 0.21, 0.53]], "hardest_pull_eV_per_Å": 10.07, "at_a_rise_of_Å": 1.18, "as_Si_comes_clear": {"angle_from_the_normal_deg": 21, "kinetic_energy_of_its_sideways_motion_eV": 0.28, "kinetic_energy_of_the_slab_eV": 2.74, "largest_move_of_an_atom_of_the_slab_Å": 0.9}}, "tests_of_the_method": {"The frozen removal energy in r²SCAN on a shifted 2×2 mesh": {"eV": 15.81, "difference_eV": 0.02, "difference_%": 0.1}}, "structure": {"about": "In Å, with atoms counted from 0.", "cell": [[13.158, 0.0, 0.0], [-6.579, 11.395, 0.0], [0.0, 0.0, 23.6]], "symbols": ["Si", "Si", "Si", "Si", "Si", "Si", "Si", "Si", "Si", "N", "N", "N", "N", "N", "N", "N", "N", "N", "N", "N", "N", "Si", "Si", "Si", "Si", "Si", "Si", "Si", "Si", "Si", "N", "N", "N", "N", "N", "N", "N", "N", "N", "N", "N", "N", "H", "H", "H", "H", "H", "H", "H", "H", "H", "H", "H", "H", "H", "H", "H", "H", "H", "H", "Si", "Si", "Si", "Si", "Si", "Si", "Si", "Si", "Si", "N", "N", "N", "N", "N", "N", "N", "N", "N", "N", "N", "N", "Si", "Si", "Si", "Si", "Si", "Si", "Si", "Si", "Si", "N", "N", "N", "N", "N", "N", "N", "N", "N", "N", "N", "N", "Si", "Si", "Si", "Si", "Si", "Si", "Si", "Si", "Si", "N", "N", "N", "N", "N", "N", "N", "N", "N", "N", "N", "N", "H", "H", "H", "H", "H", "H", "H", "H", "N", "N", "N", "H", "H", "H", "H", "N", "N", "N", "H", "H", "H", "H", "H", "N", "N", "N", "H", "H", "H", "Cl", "H", "H", "H", "H", "H", "H", "H", "H"], "positions": [[1.52, 2.207, 3.197], [1.52, 9.804, 3.197], [8.099, 6.006, 3.197], [3.908, 4.011, 3.197], [10.487, 0.212, 3.197], [-2.672, 7.809, 3.197], [1.152, 5.177, 3.197], [7.731, 1.378, 3.197], [7.731, 8.975, 3.197], [2.193, 3.798, 3.197], [8.772, 0.0, 3.197], [-4.386, 7.597, 3.197], [-0.203, 9.989, 3.197], [6.376, 6.19, 3.197], [-0.203, 2.392, 3.197], [4.609, 2.426, 3.197], [4.609, 10.023, 3.197], [-1.97, 6.225, 3.197], [-4.406, 10.375, 3.197], [2.173, 6.577, 3.197], [8.752, 2.779, 3.197], [5.059, 1.591, 4.649], [5.059, 9.188, 4.649], [-1.52, 5.39, 4.649], [-3.908, 11.183, 4.649], [2.672, 7.384, 4.649], [9.251, 3.586, 4.649], [-1.152, 10.017, 4.649], [5.427, 6.218, 4.649], [-1.152, 2.42, 4.649], [4.386, 0.0, 4.649], [4.386, 7.597, 4.649], [-2.193, 3.798, 4.649], [0.203, 5.205, 4.649], [6.782, 1.406, 4.649], [6.782, 9.003, 4.649], [1.97, 1.372, 4.649], [1.97, 8.969, 4.649], [8.549, 5.171, 4.649], [4.406, 4.818, 4.649], [10.985, 1.02, 4.649], [-2.173, 8.617, 4.649], [4.546, 1.866, 2.36], [4.546, 9.463, 2.36], [-2.033, 5.664, 2.36], [-3.89, 10.602, 2.359], [2.69, 6.803, 2.359], [9.268, 3.005, 2.359], [-0.657, 10.323, 2.36], [5.922, 6.525, 2.36], [-0.657, 2.727, 2.36], [1.971, 1.461, 2.0], [1.971, 9.058, 2.0], [8.55, 5.26, 2.0], [4.328, 4.775, 2.0], [10.907, 0.976, 2.0], [-2.251, 8.573, 2.0], [0.28, 5.159, 2.0], [6.859, 1.361, 2.0], [6.859, 8.958, 2.0], [1.504, 2.212, 6.102], [1.504, 9.812, 6.085], [8.085, 6.008, 6.105], [3.912, 4.001, 6.109], [10.499, 0.2, 6.108], [-2.666, 7.792, 6.102], [1.156, 5.188, 6.105], [7.741, 1.398, 6.104], [7.737, 8.988, 6.111], [2.19, 3.802, 6.118], [8.773, 0.002, 6.135], [-4.385, 7.597, 6.12], [-0.219, 9.985, 6.095], [6.358, 6.183, 6.1], [-0.224, 2.388, 6.099], [4.626, 2.417, 6.092], [4.617, 10.007, 6.104], [-1.956, 6.209, 6.099], [-4.403, 10.394, 6.093], [2.173, 6.596, 6.098], [8.761, 2.799, 6.102], [5.079, 1.583, 7.547], [5.089, 9.174, 7.563], [-1.499, 5.392, 7.569], [-3.916, 11.213, 7.548], [2.68, 7.396, 7.55], [9.248, 3.615, 7.565], [-1.184, 10.002, 7.545], [5.412, 6.192, 7.562], [-1.163, 2.406, 7.567], [4.386, 0.001, 7.627], [4.388, 7.59, 7.632], [-2.189, 3.802, 7.659], [0.225, 5.233, 7.569], [6.805, 1.418, 7.565], [6.804, 9.016, 7.571], [1.956, 1.392, 7.555], [1.951, 8.976, 7.548], [8.528, 5.184, 7.566], [4.399, 4.793, 7.572], [10.983, 0.998, 7.572], [-2.163, 8.591, 7.558], [1.548, 2.219, 9.03], [1.514, 9.875, 8.93], [8.104, 6.021, 9.034], [3.92, 3.994, 9.06], [10.496, 0.214, 9.043], [-2.695, 7.828, 9.029], [1.158, 5.165, 9.033], [7.72, 1.391, 9.037], [7.74, 8.991, 9.058], [2.204, 3.813, 9.163], [8.775, 0.01, 9.211], [-4.394, 7.602, 9.157], [-0.173, 10.038, 8.934], [6.412, 6.217, 8.944], [-0.152, 2.415, 8.945], [4.577, 2.427, 8.93], [4.528, 10.023, 8.937], [-2.008, 6.261, 8.952], [-4.402, 10.352, 8.926], [2.171, 6.559, 8.961], [8.757, 2.738, 8.951], [4.171, 1.797, 9.625], [4.562, 9.454, 9.784], [-3.674, 10.354, 9.641], [2.894, 6.61, 9.685], [9.507, 2.707, 9.645], [-0.502, 10.751, 9.593], [5.932, 6.613, 9.751], [-0.491, 3.087, 9.637], [2.114, 1.415, 10.44], [1.761, 8.878, 10.451], [8.657, 5.206, 10.449], [1.276, 9.333, 11.226], [8.621, 5.76, 11.299], [1.335, 7.956, 10.27], [8.348, 4.256, 10.612], [4.466, 4.598, 10.56], [10.944, 1.085, 10.456], [-2.281, 8.727, 10.435], [4.048, 5.395, 11.034], [10.539, 0.756, 11.326], [5.473, 4.692, 10.642], [11.92, 1.333, 10.571], [-1.332, 8.993, 10.641], [0.177, 5.109, 10.446], [6.729, 1.296, 10.449], [6.955, 9.171, 10.563], [0.65, 4.864, 11.308], [6.399, 8.441, 11.0], [6.456, 10.046, 10.688], [4.228, 7.731, 11.633], [2.739, 8.625, 10.81], [-2.433, 5.63, 9.637], [7.244, 1.132, 11.309], [2.243, 1.992, 11.263], [-2.847, 8.58, 11.261], [6.026, 2.015, 10.582], [1.81, 0.478, 10.667], [-0.544, 5.806, 10.584]], "held_atoms": [0, 1, 2, 3, 4, 5, 6, 7, 8, 9, 10, 11, 12, 13, 14, 15, 16, 17, 18, 19, 20, 21, 22, 23, 24, 25, 26, 27, 28, 29, 30, 31, 32, 33, 34, 35, 36, 37, 38, 39, 40, 41, 42, 43, 44, 45, 46, 47, 48, 49, 50, 51, 52, 53, 54, 55, 56, 57, 58, 59], "kicked_atoms": [103, 132, 134, 136, 153], "direction_of_the_kick": [0, 0, 1], "moves_of_over_0.2_Å_by_the_end_of_the_trial_at_33.18_eV": {"Si 103": [-0.05, 1.13, 5.63], "Si 109": [-0.03, 0.09, 0.21], "N 112": [0.11, 0.28, 0.31], "N 114": [-0.07, -0.37, -0.09], "N 118": [-0.28, -0.15, 0.02], "H 123": [0.16, 0.11, 0.13], "H 124": [-0.68, -0.21, -0.11], "H 126": [-0.49, 0.47, 0.11], "H 127": [-0.02, 0.17, 0.12], "H 128": [0.75, -0.49, -0.06], "N 132": [-0.08, 0.16, 5.77], "H 134": [1.31, -0.38, 5.48], "H 136": [-0.43, 0.91, 6.55], "N 139": [0.36, -0.22, 0.12], "N 140": [-0.08, -0.33, 0.27], "H 142": [0.53, -0.26, 0.17], "H 144": [0.34, -0.16, -0.07], "H 145": [-0.18, -0.22, 0.45], "N 147": [-0.03, 0.32, 0.16], "H 150": [-0.16, -0.08, -0.19], "H 151": [-0.18, -0.09, -0.16], "Cl 152": [-0.56, 0.38, 0.32], "H 153": [-0.97, -0.27, 4.77], "H 155": [-0.57, -0.25, -0.01], "H 157": [-0.36, 0.09, -0.06], "H 158": [0.0, 0.33, 0.19]}}, "notes_on_the_results": {"doubts": ["A kick of 22.41 eV already tears NH₃ off the Si, which stays. So the kick that the Si needs doesn't show how strongly it's held."]}, "run_times": ["r²SCAN relaxation in VASP (161 atoms): 464 s on 32 vCPUs (Intel Xeon).", "single point in VASP (r²SCAN), 6 runs (156 to 161 atoms): 85 to 1,841 s each on 32 vCPUs (AMD EPYC, Intel Xeon).", "single points of a free atom or molecule in VASP, in several spin states (r²SCAN), 2 runs (1 to 5 atoms): 33 to 59 s each on 16 vCPUs (AMD EPYC).", "a leg of a r²SCAN trajectory in VASP, 18 runs (161 atoms): 685 to 5,053 s each on 32 vCPUs (AMD EPYC, Intel Xeon).", "single points in VASP (r²SCAN, r²SCAN+rVV10, PBEsol, RPBE), 2 runs (156 to 161 atoms): 154 to 572 s each on 32 vCPUs (Intel Xeon).", "single points of a free atom or molecule in VASP, in several spin states (r²SCAN, r²SCAN+rVV10, PBEsol, RPBE) (5 atoms): 93 s on 16 vCPUs (AMD EPYC).", "r²SCAN single point in VASP, with Bader's charges by critic2 (161 atoms): 138 s on 32 vCPUs (AMD EPYC).", "single points in VASP (r²SCAN, HSE06), 2 runs (156 to 161 atoms): 580 to 2,413 s each on 32 vCPUs (AMD EPYC, Intel Xeon).", "single points of a free atom or molecule in VASP, in several spin states (r²SCAN, HSE06) (5 atoms): 88 s on 16 vCPUs (AMD EPYC)."]}